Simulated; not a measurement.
{"material": "amorphous SiO₂/largely crystalline HfO₂ with an oxide layer of 75% Lu and 25% Rb", "family": "dipole layers between amorphous silica and largely crystalline hafnia", "design": {"dopant": "Rb", "codopant": "Lu", "share": 75}, "added_cations_1e14_per_cm2": {"Lu": 5.44, "Rb": 1.81}, "method": "Learned potentials made this structure. NEP89 quenched the two films, and PET-MAD relaxed them, and then, with every mass set to 25 u, melted the middle of the stack at 5000 K, held it at 3200 K for 4.5 ps, cooled it to 1400 K in 9 ps and then to 100 K, and relaxed it. r²SCAN at 500 eV (PAW, Γ point, dipole correction) then relaxed it for up to 12 steps, towards 0.12 eV/Å. Atoms tagged 0 stayed where the potentials put them, and those tagged 2 moved as one body. The undoped stacks' and crystalline oxides' values were calculated beforehand in the DFT code, with the same PAW files. A threshold shift is the vacuum step of a blank, which is the same stack with a layer of HfO₂, less this stack's.", "check_against_measurements": "This method missed its check: for six elements, differences between mean shifts were 0.32 V off, where 0.25 was allowed and predicting no change gives 0.44. That supports a large change's direction, and not its size. The other quantities are unchecked. No measured shift was compared for Lu. No measured shift was compared for Rb.", "limits": "There is no silicon channel, gate metal or fixed charge, and the layer was put at the interface by hand. The potentials have no explicit long-range electrostatics. PET-MAD's energies favour large dipoles more than r²SCAN's do, so it probably exaggerates differences between layers. The slab's free faces can set its gap. The melt's height is fixed by an assumed volume for each oxide, which the added thickness mostly repeats.", "note": "This is one small glass. Its step scatters from glass to glass by 0.6 to 1.2 V, depending on the layer, so only the mean of many is a prediction. A state's shares are as the DFT code divides it among the atoms, and another division would give other shares.", "zero_of_the_shifts": "The blank only adds HfO₂ to HfO₂, which should shift nothing, yet its vacuum step lies 0.26 ± 0.05 V from that of the stack with no layer, for an unknown cause. So the zero of these shifts is unsure by about that much, and those from the blank were mostly more negative than the measured ones.", "threshold_shift_of_all_cells_V": {"mean": -0.663, "standard_error": 0.092, "cells": 127, "mean_from_the_stack_with_no_layer": -0.401}, "r2SCAN": {"vacuum_step_hafnia_less_silica_eV": -0.983, "slab_gap_eV": 4.211, "highest_filled_state_shares": {"O": 0.94, "Si": 0.0, "Hf": 0.04, "Lu": 0.02, "Rb": 0.0}, "lowest_empty_state_shares": {"O": 0.43, "Si": 0.0, "Hf": 0.55, "Lu": 0.02, "Rb": 0.0}, "threshold_shift_V": -0.923, "largest_force_left_eV_per_angstrom": 0.1, "dopants": {"Lu": {"effective_coordination_number": 4.45, "oxygen_bond_angstrom": 2.157, "share_of_its_oxygens_on_Si": 0.52, "share_of_its_oxygens_on_Hf": 0.6}, "Rb": {"effective_coordination_number": 8.1, "oxygen_bond_angstrom": 3.146, "share_of_its_oxygens_on_Si": 0.75, "share_of_its_oxygens_on_Hf": 0.25}}, "Si_O_Si_bridges": 40, "oxygens_on_one_Si": 16, "O_O_bonds": 0}, "structure_from_the_learned_potentials": {"cell_angstrom": [10.5, 10.5, 29.0], "elements": "O O O O O Si O Si O O O O Si O Si O Si O Si O O O O Si O Si Si Si O Si O O O Si O Si Si O Si Si O O Si O O Si O Si O O O O O O O Si Si O O O O Si O O O O O O Si O O Si O Hf O O O O Hf Hf O O Hf O O Hf O O Hf O Hf O O O O O Hf O Hf O O O O O O O Hf O O O Hf Hf Hf O O Hf O Hf Hf O O O Hf Hf Hf O O O O O O Hf Hf Hf O O Hf O O O O O O Hf O O Lu O O O Rb Lu O O O Lu Rb O O Lu Lu Lu", "tags": "000101110101011001100000000101101110000000101101110011000101111110111101122221211211221121212222121122221221211221121212221111222112111211111212111111111111111111", "positions_angstrom": [[1.98, 3.914, 7.867], [7.871, 2.614, 7.985], [5.545, 5.747, 6.489], [3.325, 7.269, 13.993], [4.013, 0.08, 5.909], [0.838, 1.463, 11.909], [4.283, 1.859, 11.961], [0.72, 4.684, 11.752], [9.98, 6.447, 5.108], [8.53, 4.028, 10.21], [4.756, 4.007, 8.257], [5.559, 4.869, 15.603], [0.583, 4.335, 8.597], [5.677, 8.534, 10.474], [2.094, 6.179, 14.031], [0.914, 9.46, 8.847], [7.845, 2.907, 6.37], [9.81, 0.856, 12.201], [2.071, 10.49, 9.466], [8.814, 4.104, 5.849], [8.344, 1.584, 5.535], [6.611, 7.559, 8.166], [1.002, 4.284, 5.454], [5.262, 9.753, 6.525], [1.362, 9.98, 6.333], [8.335, 0.04, 6.057], [10.143, 5.045, 5.948], [8.654, 0.231, 11.206], [5.351, 8.254, 5.902], [8.668, 5.997, 13.252], [7.22, 10.312, 11.928], [2.798, 0.661, 8.161], [6.332, 5.458, 9.85], [4.183, 8.506, 14.652], [4.874, 4.166, 13.155], [9.176, 7.733, 5.746], [5.084, 4.227, 6.687], [10.095, 8.07, 7.043], [2.203, 3.553, 6.279], [0.196, 9.522, 7.398], [6.27, 3.27, 6.119], [4.989, 9.603, 8.112], [5.459, 3.563, 14.553], [9.394, 0.018, 7.312], [8.443, 1.36, 10.082], [4.789, 3.37, 11.751], [2.123, 1.965, 5.974], [4.777, 5.185, 9.419], [9.098, 9.29, 10.619], [0.862, 3.093, 11.988], [6.756, 10.362, 6.396], [8.835, 9.25, 5.128], [4.306, 6.744, 9.025], [5.569, 7.927, 15.251], [10.26, 2.956, 8.77], [2.582, 0.539, 6.562], [6.294, 7.138, 6.619], [3.154, 9.779, 10.404], [7.734, 7.048, 5.938], [4.065, 4.404, 10.676], [6.358, 3.27, 11.28], [7.199, 4.589, 10.906], [7.467, 5.693, 12.08], [9.879, 5.159, 12.551], [1.236, 1.057, 10.379], [10.331, 5.324, 7.55], [6.862, 2.816, 14.544], [0.774, 4.978, 10.118], [8.772, 2.699, 9.293], [8.206, 5.603, 14.76], [3.7, 4.014, 5.871], [5.281, 8.142, 8.967], [8.414, 4.772, 19.916], [1.743, 7.36, 22.365], [5.241, 0.678, 23.892], [10.493, 0.991, 22.066], [5.24, 3.485, 23.83], [3.418, 8.718, 18.634], [8.744, 2.11, 22.36], [6.798, 5.722, 19.296], [3.318, 9.447, 15.689], [1.741, 0.678, 23.888], [2.198, 10.062, 17.396], [9.948, 3.206, 15.872], [5.244, 8.738, 23.839], [5.244, 7.362, 22.369], [0.296, 0.823, 17.699], [2.682, 3.466, 17.619], [3.494, 10.026, 23.464], [1.736, 7.414, 20.297], [10.495, 10.028, 23.462], [8.616, 7.97, 16.138], [3.492, 0.992, 22.072], [8.743, 5.925, 23.89], [5.238, 5.924, 23.892], [6.997, 8.77, 21.887], [3.324, 3.339, 19.611], [10.493, 6.244, 22.07], [0.919, 2.552, 16.903], [10.429, 6.308, 18.546], [1.741, 5.924, 23.886], [3.492, 6.245, 22.07], [1.739, 3.485, 23.825], [6.992, 6.246, 22.077], [7.413, 5.305, 17.423], [3.486, 3.514, 21.875], [10.49, 4.774, 23.455], [4.903, 4.84, 19.12], [10.492, 8.765, 21.884], [7.156, 2.291, 17.704], [0.026, 1.127, 19.631], [3.489, 4.774, 23.456], [5.242, 2.11, 22.363], [8.711, 1.854, 20.284], [1.796, 2.107, 20.308], [6.994, 10.028, 23.468], [6.049, 10.382, 19.517], [1.742, 2.11, 22.356], [7.308, 8.826, 19.692], [1.746, 8.736, 23.834], [8.742, 3.486, 23.829], [10.488, 3.516, 21.872], [10.417, 4.794, 19.829], [3.707, 4.714, 16.463], [0.093, 8.329, 19.515], [0.697, 8.617, 17.546], [6.991, 3.519, 21.877], [6.993, 0.995, 22.079], [8.744, 8.737, 23.842], [2.176, 4.951, 19.849], [5.049, 2.233, 20.229], [6.991, 4.775, 23.461], [6.869, 1.73, 19.477], [3.456, 6.758, 19.342], [9.033, 9.846, 19.38], [8.748, 0.679, 23.89], [7.037, 6.899, 16.166], [6.832, 7.573, 18.191], [5.367, 7.252, 20.235], [3.245, 0.939, 18.369], [1.288, 10.021, 19.745], [3.502, 8.768, 21.882], [8.709, 7.448, 20.282], [8.744, 7.364, 22.37], [0.804, 6.933, 14.596], [4.449, 9.645, 13.463], [7.928, 3.598, 16.192], [1.886, 1.101, 15.894], [0.056, 3.171, 18.727], [1.779, 0.786, 12.991], [0.964, 8.447, 11.93], [7.595, 8.172, 11.436], [3.334, 6.352, 17.41], [4.236, 2.715, 15.215], [1.871, 5.59, 12.496], [4.865, 10.338, 11.521], [8.897, 0.113, 15.029], [8.752, 7.59, 13.07], [2.43, 4.932, 15.018], [3.295, 0.935, 14.392], [10.402, 7.018, 16.479], [3.76, 10.28, 19.993]]}, "structure_after_r2SCAN": {"cell_angstrom": [10.5, 10.5, 29.0], "elements": "O O O O O Si O Si O O O O Si O Si O Si O Si O O O O Si O Si Si Si O Si O O O Si O Si Si O Si Si O O Si O O Si O Si O O O O O O O Si Si O O O O Si O O O O O O Si O O Si O Hf O O O O Hf Hf O O Hf O O Hf O O Hf O Hf O O O O O Hf O Hf O O O O O O O Hf O O O Hf Hf Hf O O Hf O Hf Hf O O O Hf Hf Hf O O O O O O Hf Hf Hf O O Hf O O O O O O Hf O O Lu O O O Rb Lu O O O Lu Rb O O Lu Lu Lu", "tags": "000101110101011001100000000101101110000000101101110011000101111110111101122221211211221121212222121122221221211221121212221111222112111211111212111111111111111111", "positions_angstrom": [[1.98, 3.914, 7.867], [7.871, 2.614, 7.985], [5.545, 5.747, 6.489], [3.29, 7.31, 13.788], [4.013, 0.08, 5.909], [0.82, 1.44, 11.863], [4.22, 1.878, 11.944], [0.74, 4.657, 11.704], [9.98, 6.447, 5.108], [8.492, 4.03, 10.184], [4.756, 4.007, 8.257], [5.581, 4.912, 15.484], [0.583, 4.335, 8.597], [5.66, 8.526, 10.451], [2.147, 6.135, 13.93], [0.914, 9.46, 8.847], [7.845, 2.907, 6.37], [9.799, 0.824, 12.158], [2.067, 10.488, 9.457], [8.814, 4.104, 5.849], [8.344, 1.584, 5.535], [6.611, 7.559, 8.166], [1.002, 4.284, 5.454], [5.262, 9.753, 6.525], [1.362, 9.98, 6.333], [8.335, 0.04, 6.057], [10.143, 5.045, 5.948], [8.655, 0.208, 11.155], [5.351, 8.254, 5.902], [8.698, 5.976, 13.159], [7.235, 10.266, 11.879], [2.798, 0.661, 8.161], [6.294, 5.481, 9.855], [4.124, 8.516, 14.505], [4.821, 4.218, 13.068], [9.176, 7.733, 5.746], [5.084, 4.227, 6.687], [10.095, 8.07, 7.043], [2.203, 3.553, 6.279], [0.196, 9.522, 7.398], [6.27, 3.27, 6.119], [4.989, 9.603, 8.112], [5.438, 3.608, 14.445], [9.394, 0.018, 7.312], [8.42, 1.363, 10.065], [4.718, 3.385, 11.693], [2.123, 1.965, 5.974], [4.742, 5.2, 9.4], [9.104, 9.293, 10.513], [0.838, 3.065, 11.933], [6.756, 10.362, 6.396], [8.835, 9.25, 5.128], [4.28, 6.754, 8.983], [5.513, 7.945, 15.086], [10.26, 2.956, 8.77], [2.582, 0.539, 6.562], [6.294, 7.138, 6.619], [3.16, 9.781, 10.378], [7.734, 7.048, 5.938], [3.994, 4.416, 10.622], [6.278, 3.25, 11.192], [7.152, 4.561, 10.88], [7.445, 5.626, 12.077], [9.889, 5.139, 12.459], [1.211, 1.057, 10.329], [10.331, 5.324, 7.55], [6.85, 2.876, 14.35], [0.778, 4.99, 10.085], [8.772, 2.7, 9.288], [8.298, 5.613, 14.692], [3.7, 4.014, 5.871], [5.259, 8.139, 8.95], [8.246, 4.647, 19.723], [1.519, 7.251, 22.095], [5.016, 0.568, 23.623], [10.268, 0.881, 21.797], [5.015, 3.375, 23.561], [3.244, 8.671, 18.442], [8.519, 2.001, 22.09], [6.683, 5.658, 19.077], [3.237, 9.419, 15.541], [1.516, 0.568, 23.618], [1.998, 9.998, 17.19], [9.926, 3.235, 15.565], [5.02, 8.628, 23.569], [5.02, 7.252, 22.1], [0.101, 0.743, 17.406], [2.509, 3.406, 17.379], [3.269, 9.916, 23.194], [1.504, 7.318, 20.034], [10.27, 9.918, 23.193], [8.499, 7.982, 15.978], [3.268, 0.882, 21.803], [8.519, 5.815, 23.62], [5.014, 5.814, 23.623], [6.772, 8.66, 21.618], [3.086, 3.181, 19.345], [10.268, 6.134, 21.801], [0.793, 2.495, 16.663], [10.233, 6.201, 18.304], [1.517, 5.814, 23.616], [3.268, 6.135, 21.8], [1.515, 3.375, 23.556], [6.768, 6.136, 21.808], [7.43, 5.313, 17.269], [3.262, 3.404, 21.606], [10.266, 4.664, 23.185], [4.749, 4.715, 18.637], [10.268, 8.655, 21.615], [7.053, 2.255, 17.437], [-0.2, 1.024, 19.334], [3.264, 4.665, 23.187], [5.017, 2.0, 22.094], [8.493, 1.744, 20.015], [1.546, 2.02, 20.046], [6.77, 9.918, 23.199], [5.901, 10.35, 19.208], [1.517, 2.0, 22.087], [7.11, 8.768, 19.436], [1.522, 8.626, 23.564], [8.517, 3.376, 23.559], [10.263, 3.406, 21.602], [10.255, 4.69, 19.591], [3.755, 4.669, 16.47], [-0.11, 8.23, 19.217], [0.552, 8.505, 17.285], [6.766, 3.409, 21.608], [6.768, 0.886, 21.809], [8.52, 8.627, 23.572], [1.992, 4.838, 19.603], [4.832, 2.138, 19.968], [6.766, 4.665, 23.192], [6.675, 1.722, 19.198], [3.242, 6.714, 19.102], [8.846, 9.733, 19.113], [8.523, 0.569, 23.62], [6.939, 6.89, 16.008], [6.592, 7.537, 17.951], [5.159, 7.107, 19.981], [3.03, 0.901, 18.195], [1.062, 9.932, 19.442], [3.277, 8.658, 21.613], [8.439, 7.312, 19.997], [8.52, 7.254, 22.1], [0.803, 6.845, 14.435], [4.451, 9.685, 13.368], [7.926, 3.632, 16.007], [1.813, 1.056, 15.715], [-0.157, 3.086, 18.451], [1.774, 0.748, 12.913], [0.997, 8.439, 11.913], [7.622, 8.112, 11.285], [3.073, 6.327, 17.203], [4.275, 2.724, 15.156], [1.916, 5.528, 12.408], [4.902, 10.374, 11.448], [8.515, 0.061, 14.846], [8.777, 7.564, 12.932], [2.578, 4.937, 14.908], [3.303, 0.949, 14.291], [10.242, 6.878, 16.22], [3.672, 10.229, 19.748]]}, "run_times": ["melt and quench of 2 cells with the learned potential PET-MAD, 64 runs (162 atoms): 2,003 to 5,338 s each on 4 vCPUs (AMD EPYC, Intel Xeon).", "r²SCAN relaxation, 128 runs (162 atoms): 145 to 901 s each on 16 vCPUs (AMD EPYC, Intel Xeon).", "HSE06 single point, 4 runs (162 atoms): 586 to 920 s each on 16 vCPUs (AMD EPYC, Intel Xeon)."]}